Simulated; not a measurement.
{"formula": "Ca2Au2Pb", "space_group": "P4/mbm", "property": "surface energy and work function", "of": {"face": "(1 1 0)", "termination": "half a plane of Pb, with Ca at 0.87 Å beneath it as cut"}, "method": {"name": "r²SCAN on a slab", "program": "dft", "known_error": "In our r²SCAN tests, work functions were 0.2 eV too low on average and up to 0.7 (37 faces of 16 crystals), and five elements' mean surface energies within 21% of measurement; compounds' are untested."}, "notes": ["The surface stress is rough: in our test on one face of a metal, it went from 0.8 to 1.9 N/m with the mesh and the thickness.", "The cut leaves half of one plane on each side, and a face that ends in a whole plane can have very different values.", "The cut breaks 18.4 Ca–Pb (3.54 Å), 9.2 Au–Pb (3.21 Å) and 9.2 Ca–Au (3.01 Å) bonds per nm², for the two new faces together.", "The slab is bare and stoichiometric. A learned potential (PET-OMat) chose its cut and starting positions, from which r²SCAN relaxed it. A reconstruction may have been missed, and no other thickness was tried.", "The values leave out spin–orbit coupling."], "structure": {"cell": {"a": 8.086, "c": 3.808}, "sites": [["Ca", "4g", 0.1738, 0.6738, 0], ["Au", "4h", 0.3771, 0.8771, 0.5], ["Pb", "2b", 0, 0, 0.5]], "relaxed_in": "r²SCAN", "starting_structure": "a measured one from the Crystallography Open Database", "slab": {"atoms": 30, "thickness_A": 17.2, "surface_cell": {"a": 3.81, "b": 11.43, "gamma": 90.0}}}, "values": {"surface_energy_J_per_m2": 0.83, "work_function_eV": 3.59, "tensile_surface_stress_averaged_over_directions_N_per_m": 0.5, "outer_atoms_move_out_from_slab_middle_A": {"Pb": -0.17}}, "ground_state": {"method": "r²SCAN", "program": "dft", "energy_above_hull_meV_per_atom": 0, "magnetic_order": "none"}, "notes_on_the_results": {"notes": ["Another cut of this face gives 0.83 J/m², as the mean of its two sides.", "Another cut of this face gives 0.78 J/m², as the mean of its two sides."]}, "run_times": {"this_property": ["The learned potential PET-OMat, first guess at the structure, which DFT may not use (10 atoms): 9 s on 4 vCPUs (Intel Xeon).", "The learned potential PET-OMat, screening and relaxations of candidate slabs, 3 runs (at most 112 atoms): from 39 s (1 face) to 3.7 min (10 faces) on 16 vCPUs (AMD EPYC), summing to 6.2 min.", "r²SCAN relaxation in a fixed cell (40 atoms, 20 k-points, cell with vacuum, 6 steps): 85 s on 16 vCPUs (Intel Xeon).", "r²SCAN single point (40 atoms, 35 k-points, cell with vacuum): 4 s on one H100 GPU.", "r²SCAN single point (10 atoms, 840 k-points): 1.9 min on 4 vCPUs (Intel Xeon 6975P-C).", "r²SCAN relaxation in a fixed cell, 5 runs (cell with vacuum): from 45 s (20 atoms, 50 k-points, 5 steps) to 2.3 min (60 atoms, 20 k-points, 5 steps) on 16 vCPUs (AMD EPYC), summing to 7.3 min.", "r²SCAN single point, 9 runs: from 14 s (10 atoms, 945 k-points) to 2.0 min (60 atoms, 40 k-points, cell with vacuum) on 16 vCPUs (AMD EPYC), summing to 8.0 min.", "Together these used 6.3 vCPU-hours and 4 s of an H100.", "These runs were for 6 cuts of its faces together."]}}